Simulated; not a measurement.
{"step": "Ge• + HF → Ge–F + H", "site": "a dangling bond on Ge, backed by two Ge and one Si", "place": "0.5 Å into the Si₀.₂₅Ge₀.₇₅ from interface 2, relaxed Si₀.₂₅Ge₀.₇₅(001) under SiO₂", "stack": "SiO₂ on relaxed Si₀.₂₅Ge₀.₇₅(001)", "series": ["a molecule that passivates one dangling bond and frees an H atom (at H109, a dangling bond on Ge, backed by two Ge and one Si) in a stack of SiO₂ on relaxed Si₀.₂₅Ge₀.₇₅(001), by the molecule", "the step X• + HF → X–F + H (X is the site's own atom), at the dangling bonds in a stack of SiO₂ on relaxed Si₀.₂₅Ge₀.₇₅(001)", "X• + HF → X–F + H (X is the site's own atom), at the dangling bond that H109 leaves in a stack of SiO₂ on relaxed Si₀.₇₅Ge₀.₂₅(001), and in stacks of the same bonding, by the channel's share of Ge"], "model": "The clean cell has 212 atoms and is 11.2 × 11.2 Å in the plane. It repeats 18 Å of Si₀.₂₅Ge₀.₇₅ and 12 Å of amorphous SiO₂, with no vacuum. In the plane the Si₀.₂₅Ge₀.₇₅ has r²SCAN's lattice constant (a = 5.611 Å). The alloy is ordered, but its atoms that bond to the film's anions are all Si, and those that bear H are Ge. Its band edges are those of a 16-atom cell of another order, which in r²SCAN lay within 0.06 eV (about 10% of the gap) of the mean of six random 64-atom ones. The film is one small, fully bonded network of about 2.2 g/cm³, which stands in for the glass. The channel's atoms with one, two and three bonds to O number 5, 2 and 1 at interface 1, and 4, 3 and 2 at interface 2. The cell has the bonds of a model of SiO₂ on relaxed Si₀.₅Ge₀.₅(001). That is one of 48 networks that were annealed by switching bonds under a model of springs, with four H atoms on chosen sorts of site. The learned potential PET-MAD relaxed the lowest, and r²SCAN chose among eight for a low energy, a clean gap, a small field in the channel and a usual density. The cell was aged until 47 anneals and pushes with PET-MAD proposed nothing that r²SCAN put 0.01 eV lower. r²SCAN then relaxed its atoms and its period. A real interface has many local structures, and this is only one. The alloy's order has two planes of pure Ge and two of half Ge in turn, which a trend with depth will follow.", "method": "Plane-wave PAW DFT in our DFT code, with waves that fade out about a cutoff of 510 eV and end at 561, the one k-point (¼, ¼, ¼) and 0.01 eV of Gaussian smearing. A model of springs sketched routes for this step, with its possible partners and the sides from which they meet. A learned potential followed those, and proposed 4 routes. The meta-GGA r²SCAN took a single point at each one's top, and relaxed the ends of each, with all atoms free in a fixed lattice. It ran a climbing-image nudged elastic band of five inner images on 1 of them. The screened hybrid HSE06 then relaxed that route's ends and band again. The values in the double range-separated hybrid HISS and the long-range corrected hybrid LC-ωPBE are single points on HSE06's structures. The values in r²SCAN+rVV10 and the GGA RPBE are single points on r²SCAN's structures. The periodic images of each stage's fitted dipole are removed by this study's own model of layered dielectrics. Every functional's start, top and end were solved with a search for lower electronic states. This is one step at one site of one model, and another mechanism can be lower. The energies have no vibrations, tunnelling or temperature.", "known_errors": "Against 10 measured activation energies of H₂'s reaction with dangling bonds and of the H's loss, with zero-point terms, HSE06 was 0.35 eV off on average (16% of their size). That missed our marks, but beat predicting no change between like cases. The others' mean misses were: HISS 0.36 eV (17%), r²SCAN 0.39 eV (18%). At the Si and Ge of a channel, its barriers counted from H₂ in the gas were on average 0.33 eV too low (21%), and its energies to free an H atom 0.48 eV too high (18%). Some of the measured barriers count from H₂ dissolved in the oxide, which could move that first error by 0.1 eV (6%) either way. Those are all in Si, SiGe, SiC or SiO₂, and no other material's, passivant's or step's energy was checked. In 162 cases drawn at random, a wider search from another seed found a top over 0.1 eV lower in r²SCAN for 11, by up to 1.05 eV (65% of its barrier). In 124 cases, VASP's r²SCAN barrier on the same structures differed by 0.01 eV on average (0.9%). A site alone was relaxed once from the clean stack's structure, with no search for lower forms. ", "notes": ["In HSE06 and r²SCAN the H that is given off ends bonded to Si10, and not as a free atom."], "conventions": "The reaction energy is the end's less the start's. Each is this route's own local minimum, with the reactants or the products side by side, and their lowest form can lie well under it. Atoms keep their numbers in the clean stack, but for added ones and the site's own H, which follow those, and z runs across the layers. Each near atom is given in one periodic image, so a bond may cross the cell's edge. An IAO charge is an atom's charge in our DFT code's intrinsic atomic orbitals.", "bonds_in_HSE06": {"broken": ["Si10–Ge19", "F213–H214"], "formed": ["Ge3–F213", "Si10–H214"]}, "barrier_eV": {"HSE06": 1.27, "HISS": 1.41, "LC-ωPBE": 1.42, "r²SCAN": 1.21, "r²SCAN+rVV10": 1.2, "RPBE": 1.12}, "reverse_barrier_eV": {"HSE06": 1.37, "HISS": 1.59, "LC-ωPBE": 1.72, "r²SCAN": 1.39, "r²SCAN+rVV10": 1.36, "RPBE": 1.2}, "reaction_energy_eV": {"HSE06": -0.1, "HISS": -0.18, "LC-ωPBE": -0.3, "r²SCAN": -0.18, "r²SCAN+rVV10": -0.16, "RPBE": -0.07}, "eV over the neutral dangling bond alone and HF in the gas": {"start": {"HSE06": 0.03, "HISS": 0.0, "LC-ωPBE": 0.01, "r²SCAN": -0.15, "r²SCAN+rVV10": -0.3, "RPBE": 0.32}, "top": {"HSE06": 1.29, "HISS": 1.41, "LC-ωPBE": 1.43, "r²SCAN": 1.06, "r²SCAN+rVV10": 0.89, "RPBE": 1.44}, "end": {"HSE06": -0.08, "HISS": -0.18, "LC-ωPBE": -0.29, "r²SCAN": -0.33, "r²SCAN+rVV10": -0.47, "RPBE": 0.24}}, "eV over the neutral passivated site alone and a free H atom": {"start": {"HSE06": -1.12, "HISS": -1.06, "LC-ωPBE": -0.96, "r²SCAN": -1.19, "r²SCAN+rVV10": -1.26, "RPBE": -1.04}, "top": {"HSE06": 0.15, "HISS": 0.35, "LC-ωPBE": 0.47, "r²SCAN": 0.02, "r²SCAN+rVV10": -0.06, "RPBE": 0.09}, "end": {"HSE06": -1.22, "HISS": -1.24, "LC-ωPBE": -1.26, "r²SCAN": -1.37, "r²SCAN+rVV10": -1.42, "RPBE": -1.11}}, "reaction_energy_between_the_separated_parts_eV": {"HSE06": 1.14, "HISS": 1.06, "LC-ωPBE": 0.96, "r²SCAN": 1.04, "r²SCAN+rVV10": 0.95, "RPBE": 1.35}, "agreement_of_the_functionals": {"spread_of_the_barrier": "0.30 eV, or 24% of HSE06's barrier", "all_give_the_reaction_energy_one_sign": true}, "paths": {"HSE06": {"distance_along_it_angstrom": [0.0, 1.04, 1.77, 3.03, 4.07, 5.22, 6.59], "uncorrected_energy_eV": [0.0, 0.21, 0.23, 0.38, 0.78, 1.27, -0.11], "lengths_angstrom": {"Ge3–F213": [2.74, 2.95, 2.9, 2.59, 2.38, 2.0, 1.76], "Si10–Ge19": [2.47, 2.47, 2.47, 2.47, 2.51, 2.58, 3.14], "Si10–H214": [4.38, 4.15, 3.95, 3.05, 2.63, 2.04, 1.49], "F213–H214": [0.95, 0.93, 0.93, 0.94, 0.94, 1.06, 2.59]}}, "r²SCAN": {"distance_along_it_angstrom": [0.0, 1.13, 2.32, 3.53, 4.7, 5.54, 6.51], "uncorrected_energy_eV": [0.0, 0.17, 0.29, 0.48, 1.21, 0.43, -0.18], "lengths_angstrom": {"Ge3–F213": [2.76, 2.99, 2.76, 2.47, 2.1, 1.79, 1.77], "Si10–Ge19": [2.47, 2.47, 2.47, 2.48, 2.5, 2.69, 3.14], "Si10–H214": [4.38, 4.19, 3.51, 2.76, 2.32, 1.57, 1.49], "F213–H214": [0.95, 0.94, 0.94, 0.96, 0.99, 1.72, 2.56]}}}, "hydrogen's_vibrations_in_r²SCAN": {"moving_atoms_with_all_others_held": ["H214"], "harmonic_modes_per_cm": {"start": [674, 865, 3251], "top": [446, 673, 2533], "end": [542, 776, 2092]}, "note": "The top's unstable mode needs atoms that are held here, so it isn't among these, and the top's zero-point term keeps a mode too many.", "zero_point_energy_to_add_eV": {"barrier": {"H": -0.07, "D": -0.05}, "reverse_barrier": {"H": 0.015, "D": 0.011}, "reaction_energy": {"H": -0.085, "D": -0.06}}}, "rates": {"about": "Estimates as (kT/h) exp(−barrier/kT), with any zero-point term above, and with no entropy or tunnelling. They are for atoms that already lie as at that end, so the supply of a reactant isn't in them. A barrier under 0.15 eV has none, nor has a path with no top between its ends, or an end that is held or that lies over a dip. The isotope ratio is from the harmonic partition functions of the modes above. An error of 0.1 eV is a factor of 18 at 125 °C, and of 6 at 400 °C.", "forward at 125 °C": {"log10_per_second": {"HSE06": -2.3, "HISS": -4.0, "LC-ωPBE": -4.2, "r²SCAN": -1.5, "r²SCAN+rVV10": -1.4, "RPBE": -0.4}, "spread_in_decades": 3.8, "rate_over_that_with_D_for_every_moving_H": 1.7}, "forward at 400 °C": {"log10_per_second": {"HSE06": 4.2, "HISS": 3.1, "LC-ωPBE": 3.0, "r²SCAN": 4.6, "r²SCAN+rVV10": 4.7, "RPBE": 5.3}, "spread_in_decades": 2.3, "rate_over_that_with_D_for_every_moving_H": 1.3}, "reverse at 125 °C": {"log10_per_second": {"HSE06": -4.6, "HISS": -7.4, "LC-ωPBE": -9.0, "r²SCAN": -4.9, "r²SCAN+rVV10": -4.5, "RPBE": -2.5}, "spread_in_decades": 6.5, "rate_over_that_with_D_for_every_moving_H": 0.8}, "reverse at 400 °C": {"log10_per_second": {"HSE06": 2.8, "HISS": 1.1, "LC-ωPBE": 0.2, "r²SCAN": 2.6, "r²SCAN+rVV10": 2.9, "RPBE": 4.1}, "spread_in_decades": 3.9, "rate_over_that_with_D_for_every_moving_H": 0.9}}, "electrons_in_HSE06": {"gap of Si₀.₂₅Ge₀.₇₅, eV": 0.83, "start": {"iao_charges": {"F213": -0.49, "H214": 0.44, "Ge3": -0.01}, "hirshfeld_spins": {"Ge3": 0.54}, "localised orbitals over the valence edge of Si₀.₂₅Ge₀.₇₅": [{"eV": -0.61, "spin": "up", "filling": 1.0, "largest_shares": {"Ge3": 0.2, "Ge11": 0.04, "Ge24": 0.04, "Ge12": 0.04}}, {"eV": 0.78, "spin": "down", "filling": 0.0, "largest_shares": {"Ge3": 0.34, "Ge11": 0.07, "Ge12": 0.06}}]}, "top": {"iao_charges": {"F213": -0.4, "H214": 0.32, "Ge3": 0.3}, "hirshfeld_spins": {"Si10": 0.21, "Ge19": 0.14, "H214": 0.1, "Ge25": 0.1}, "localised orbitals over the valence edge of Si₀.₂₅Ge₀.₇₅": [{"eV": -0.04, "spin": "up", "filling": 1.0, "largest_shares": {"Ge19": 0.15, "H214": 0.14, "Si10": 0.12, "Ge25": 0.1}}, {"eV": 0.96, "spin": "down", "filling": 0.0, "largest_shares": {"H214": 0.12, "Ge19": 0.1, "Si10": 0.1, "Ge25": 0.09}}]}, "end": {"iao_charges": {"F213": -0.54, "H214": -0.11, "Ge3": 0.47}, "hirshfeld_spins": {"Ge19": 0.42, "Si10": 0.09, "Ge25": 0.07}, "localised orbitals over the valence edge of Si₀.₂₅Ge₀.₇₅": [{"eV": 0.68, "spin": "down", "filling": 0.0, "largest_shares": {"Ge19": 0.31, "H214": 0.07, "Ge25": 0.07, "Si10": 0.05}}]}}, "ends_in_HSE06": {"start": [{"atom": "F213", "bonds_angstrom": {"H214": 0.948}}, {"atom": "H214", "bonds_angstrom": {"F213": 0.948}}, {"atom": "Ge3", "bonds_angstrom": {"Si108": 2.359, "Ge12": 2.456, "Ge11": 2.461}, "bond_angles_degrees": [98.9, 108.8, 113.9]}], "end": [{"atom": "F213", "bonds_angstrom": {"Ge3": 1.759}}, {"atom": "H214", "bonds_angstrom": {"Si10": 1.492}}, {"atom": "Ge3", "bonds_angstrom": {"F213": 1.759, "Si108": 2.348, "Ge12": 2.448, "Ge11": 2.489}, "bond_angles_degrees": [100.4, 104.1, 108.9, 109.5, 115.1, 118.6]}]}, "near_atoms_in_HSE06_angstrom": {"start": {"H214": [1.75, -1.27, -1.39], "F213": [1.19, -1.81, -1.93], "Si10": [0.04, 2.04, 0.93], "O110": [0.88, 1.56, -0.43], "Ge3": [-1.06, -2.1, -0.38], "O111": [2.63, -0.3, -0.46], "Ge19": [-1.14, 0.47, 2.42], "Ge11": [-2.64, -0.91, 1.08], "Si4": [2.33, 1.2, -1.1], "O200": [-2.13, 0.08, -2.72], "Si15": [3.19, -1.19, 0.84], "Si1": [-1.74, 3.15, -0.1], "Ge20": [1.59, -2.3, 2.39], "O191": [2.26, 1.0, -2.73], "Ge12": [0.19, -3.73, 0.96], "Si28": [0.2, -0.93, 3.84], "O177": [0.13, 0.29, -4.03], "Ge18": [1.45, 3.28, 2.43], "Si108": [-2.6, -3.07, -1.88], "Si118": [1.74, 0.42, -4.18], "O172": [-3.65, -1.99, -2.52], "Si7": [3.98, -3.19, -0.16], "O163": [-3.37, -3.99, -0.8], "O210": [2.46, -1.0, -4.54], "O194": [2.3, -3.51, -3.7], "O211": [-2.19, -4.05, -3.1], "O168": [1.77, -5.16, -1.76], "Si125": [2.44, -2.56, -4.99]}, "top, those over 0.1 Å from the start": {"H214": [0.0, 0.0, 0.0], "F213": [0.0, -0.81, -0.68], "Si10": [0.17, 1.91, 0.69], "O110": [1.09, 1.94, -0.75], "Ge3": [-1.23, -2.3, -0.18], "O111": [2.68, -0.12, -0.42], "Ge11": [-2.68, -0.89, 1.22], "Si4": [2.5, 1.29, -1.23], "O191": [2.48, 1.01, -2.85], "Ge12": [0.26, -3.8, 1.06], "O177": [0.21, 0.34, -3.97], "Ge18": [1.43, 3.19, 2.34], "O194": [2.25, -3.43, -3.62]}, "end, those over 0.1 Å from the start": {"H214": [0.24, 0.61, 0.91], "F213": [0.14, -1.12, -1.01], "Si10": [0.31, 2.06, 0.56], "O110": [1.15, 2.07, -0.87], "Ge3": [-1.07, -2.22, -0.34], "O111": [2.66, -0.05, -0.4], "Ge19": [-1.34, 0.43, 2.69], "Si4": [2.54, 1.32, -1.28], "Si15": [3.14, -1.09, 0.77], "O191": [2.52, 1.0, -2.89], "O177": [0.21, 0.36, -3.99], "Ge18": [1.47, 3.23, 2.34], "Si118": [1.81, 0.43, -4.25], "O194": [2.24, -3.44, -3.62]}}, "run_times": ["r²SCAN relaxation in our DFT code (212 atoms): 55 s on 16 vCPUs (AMD EPYC).", "r²SCAN single point with a search for lower states in our DFT code, 6 runs (211 to 213 atoms): 140 to 534 s each on 16 vCPUs (AMD EPYC, Intel Xeon, Intel Xeon Platinum 8488C).", "sketches of the reaction's routes from a model of springs: 3 s on 2 vCPUs (AMD EPYC).", "searches for saddles and their ends with a learned potential, and not DFT (213 atoms): 50 s on one shared H100.", "r²SCAN single point in our DFT code, 4 runs (213 atoms): 79 to 133 s each on 16 vCPUs (AMD EPYC 9R45, Intel Xeon, Intel Xeon 6975P-C).", "r²SCAN relaxation of a reaction's end in our DFT code, 10 runs (211 to 213 atoms): 109 to 524 s each on 16 vCPUs (AMD EPYC, AMD EPYC 9755, Intel Xeon, Intel Xeon 6975P-C).", "r²SCAN elastic band in our DFT code (213 atoms): 4,229 s on 32 vCPUs (Intel Xeon).", "HSE06 relaxation in our DFT code (212 atoms): 328 s on 16 vCPUs (AMD EPYC).", "HSE06 single point with a search for lower states in our DFT code, 2 runs (211 to 212 atoms): 38 to 40 s each on one H200.", "HSE06 relaxation of a reaction's end in our DFT code, 2 runs (213 atoms): 331 to 414 s each on 32 vCPUs (AMD EPYC, Intel Xeon).", "HSE06 elastic band in our DFT code (213 atoms): 10,673 s on 32 vCPUs (AMD EPYC).", "HSE06 single point with a search for lower states in our DFT code, 3 runs (213 atoms): 626 to 1,246 s each on 32 vCPUs (AMD EPYC, Intel Xeon).", "HSE06 relaxation of a reaction's end in our DFT code (211 atoms): 26 s on one H200.", "HSE06 relaxation of a reaction's end in our DFT code (212 atoms): 359 s on 16 vCPUs (AMD EPYC).", "HSE06 single point with a search for lower states in our DFT code (212 atoms): 39 s on one H100.", "HISS single point with a search for lower states in our DFT code, 3 runs (213 atoms): 891 to 1,160 s each on 32 vCPUs (AMD EPYC).", "HISS single point with a search for lower states in our DFT code, 2 runs (212 atoms): 55 to 64 s each on one H100.", "HISS single point with a search for lower states in our DFT code (211 atoms): 66 s on one H200.", "RPBE single point with a search for lower states in our DFT code, 6 runs (211 to 213 atoms): 89 to 379 s each on 16 vCPUs (AMD EPYC, AMD EPYC 9755, Intel Xeon).", "r²SCAN+rVV10 single point with a search for lower states in our DFT code, 6 runs (211 to 213 atoms): 110 to 884 s each on 16 vCPUs (AMD EPYC, AMD EPYC 9R45, Intel Xeon).", "LC-ωPBE single point with a search for lower states in our DFT code, 3 runs (213 atoms): 2,245 to 3,418 s each on 32 vCPUs (AMD EPYC, Intel Xeon).", "LC-ωPBE single point with a search for lower states in our DFT code, 2 runs (211 to 212 atoms): 75 to 82 s each on one H200.", "LC-ωPBE single point with a search for lower states in our DFT code (212 atoms): 76 s on one H100.", "r²SCAN displacements of hydrogen in our DFT code, 3 runs (213 atoms): 372 to 1,037 s each on 16 vCPUs (AMD EPYC 9755, AMD EPYC 9R45, Intel Xeon)."]}